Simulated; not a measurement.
{"formula": "K2NpI4Cl2", "space_group": "C2/m", "property": "relaxed structure and formation energy", "method": {"name": "r²SCAN+U (U = 1 eV on Np)", "program": "dft", "known_error": "On 18 oxides and halides of Np and Pu in our tests, each left out of the fit of its elements' energies, it missed measured formation enthalpies by 0.04 eV per atom on average, but, partly against estimated enthalpies, it put some halides 0.05 to 0.27 too low."}, "notes": ["A learned potential took the relaxation's first steps, and DFT finished it. No distortion of lower symmetry was looked for, except any that an order of spins or orbitals brings, so the crystal may be unstable against one.", "The values with spin–orbit coupling rest on a further run, with no atom moved and the spins started along c. All the others leave it out.", "The hull is built from a list of measured and predicted phases of these elements, in the same method. Most of those were relaxed by a learned potential and then loosely by DFT, which in a few left the potential's cell as it was.", "The energies of the metals with a U, and of O₂, F₂ and Cl₂, each have a shift that is fitted to measured formation enthalpies.", "In our tests on halides, partly against estimated enthalpies, the method favoured trivalent Np too much, by up to 0.25 eV per atom, which bears on the energy above the hull.", "The formation energy is relative to bcc K, Np's fitted energy, solid I₂ and Cl₂'s fitted energy.", "Our list of phases has no other structure of this formula, so none was compared.", "The moments on neptunium are the spins alone, without the orbital moment, which opposes the spin and is usually as large or larger. The real moments on neptunium, and their order, may be quite different, or they may vanish.", "Neptunium has no stable isotope, so this crystal is radioactive.", "Its gap is called direct or indirect in the zone of the magnetic cell, which is twice as large as the crystal's primitive cell and folds its bands.", "The formation energy isn't corrected for spin–orbit coupling.", "In our tests on NpO₂ and PuO₂, the gap in r²SCAN+U was 0.9 to 1.4 eV too narrow (against the measured gaps in McCleskey et al., J. Appl. Phys. 113, 013515, 2013).", "r²SCAN+U can choose the wrong magnetic order, or give one to a crystal that really has none."], "caution": "Some of these results are doubtful; see the notes after them.", "values": {"formation_energy_eV_per_atom": -1.661, "energy_above_hull_meV_per_atom": 52, "band_gap_eV": 1.53, "gap_is_direct": false, "least_direct_gap_eV": 1.56, "density_g_per_cm3": 4.06, "volume_Å3_per_atom": 40.57, "magnetic_order": "antiferromagnetic", "kind_of_order_is_decided_in_this_method": true, "net_moment_μB_per_formula_unit": 0.0, "band_gap_with_spin_orbit_eV": 1.51, "dimensions_of_bonding": 3, "is_polar": false, "nearest_neighbours_Å": {"Np–Cl": 2.59, "Np–I": 3.01, "K–Cl": 3.19}, "neighbours": {"K": "1 Cl at 3.19 Å and 8 I at 3.76 to 4.23 Å [2 more Cl at 4.22 Å]", "Np": "2 Cl at 2.59 Å (180° apart) and 4 I at 3.01 Å [NpCl₂I₄ octahedron]", "I": "1 Np at 3.01 Å and 4 K at 3.76 to 4.23 Å", "Cl": "1 Np at 2.59 Å and 1 K at 3.19 Å"}, "lowest_mixture_of_other_formulas": [{"formula": "NpCl3", "space_group": "P6_3/m", "share_of_atoms": 0.296, "formation_energy_eV_per_atom": -2.461, "structure_is_from": "the Materials Project"}, {"formula": "K2NpI5", "space_group": "Pnma", "share_of_atoms": 0.296, "formation_energy_eV_per_atom": -1.601, "structure_is_by_analogy": true}, {"formula": "KI3", "space_group": "Pnma", "share_of_atoms": 0.222, "formation_energy_eV_per_atom": -0.872, "structure_is_by_analogy": true}, {"formula": "KI", "space_group": "Fm-3m", "share_of_atoms": 0.185, "formation_energy_eV_per_atom": -1.71, "structure_is_from": "the Materials Project"}], "energy_above_that_mixture_meV_per_atom": 52}, "structure": {"cell": {"a": 13.295, "b": 8.372, "c": 8.226, "beta": 127.1}, "sites": [["K", "4i", 0.2468, 0, 0.7726], ["Np", "2a", 0, 0, 0], ["I", "8j", 0.0449, 0.2538, 0.2967], ["Cl", "4i", 0.2363, 0, 0.1505]], "relaxed_in": "r²SCAN+U (U = 1 eV on Np)", "before_relaxation": {"source": "a calculated one from the Alexandria database", "space_group": "C2/m", "cell": {"a": 13.171, "b": 8.517, "c": 8.304, "beta": 121.53}, "sites": [["K", "4i", 0.2244, 0, 0.7177], ["Np", "2a", 0, 0, 0], ["I", "8j", 0.0492, 0.2488, 0.2921], ["Cl", "4i", 0.2216, 0, 0.0982]]}}, "notes_on_the_results": {"notes": ["The spins lie 7.9 Å or more apart and hardly couple, so they would be paramagnetic at all but the lowest temperatures.", "Occupations of the f shells' natural orbitals, out of 1 for each spin, with U = 1 eV on Np: Np, majority 1.00 × 3, 0.18 × 2, 0.17, 0.00 and minority 0.10, 0.09 × 2, 0.03, 0.02 × 2, 0.00. These 5f orbitals are found without spin–orbit coupling, which would mix them, so the real states are combinations of them.", "The electrons with a U may settle in several states, and this is the lowest that a search found in this cell."]}, "run_times": {"relaxation_and_ground_state": ["The learned potential PET-OMat, first guess at the structure, which DFT may not use (9 atoms): 7 s on 4 vCPUs (Intel Xeon).", "r²SCAN+U single point, 14 runs: from 27 s (9 atoms, 3×3×3 k-mesh, light settings) to 2.6 min (18 atoms, 18 k-points, spin-polarised, light settings) on 4 vCPUs (Intel Xeon), summing to 16 min.", "r²SCAN+U single point, 6 runs (spin-polarised, light settings): from 15 s (9 atoms, 84 k-points) to 2.3 min (18 atoms, 16 k-points) on 16 vCPUs (Intel Xeon), summing to 5.6 min.", "r²SCAN+U search for the lowest filling of the orbitals, 2 runs (spin-polarised, light settings): 38 s (18 atoms, 4 k-points) and 3.5 min (9 atoms, 9 k-points) on 4 vCPUs (Intel Xeon).", "r²SCAN+U relaxation, 8 runs (spin-polarised): from 33 s (9 atoms, 3×3×3 k-mesh, 2 steps) to 4.9 min (18 atoms, 15 k-points, 15 steps) on 16 vCPUs (Intel Xeon), summing to 19 min.", "r²SCAN+U single point with band energies, 3 runs (18 atoms, spin-polarised): from 80 s (8 k-points, bands at 12 k-points) to 1.7 min (64 k-points, bands at 44 k-points) on 16 vCPUs (Intel Xeon), summing to 4.5 min.", "r²SCAN+U+SOC single point with band energies (18 atoms, 8 k-points, bands at 12 k-points): 5.4 min on 16 vCPUs (Intel Xeon).", "Together these used 11 vCPU-hours."]}}